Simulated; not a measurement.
{"formula": "Na2TcBr6", "space_group": "P2_1/c", "property": "effective masses", "method": {"name": "r²SCAN+rVV10 without spin–orbit coupling or phonons, as the bare bands' conductivity masses, averaged over each edge's carriers at 300 K", "program": "The DFT code and BoltzTraP2 26.3.1"}, "notes": ["A carrier's mass is the harmonic mean over directions.", "The distance to the next band is the least at one k-point, among the states within 0.1 eV of the edge.", "The moments are held in their order, which a real crystal may have lost at 300 K. Another order, even of nearly the same energy, can halve or double a heavy mass.", "Values are capped at 50 mₑ. A heavier mass is only rough, and the interpolation's noise can make it far too light.", "Coordinates of k are in the reciprocal axes of the conventional cell.", "The remaining notes are on the crystal's structure and ground state.", "Without a U, the gap in r²SCAN+rVV10 of a compound with moments on an open d shell can be several times too narrow.", "r²SCAN+rVV10 can choose the wrong magnetic order, or give one to a crystal that really has none."], "caution": "Some of these results are doubtful; see the notes after them.", "structure": {"cell": {"a": 6.794, "b": 7.207, "c": 11.917, "beta": 123.25}, "sites": [["Na", "4e", 0.2979, 0.0951, 0.7599], ["Tc", "2a", 0, 0, 0], ["Br", "4e", 0.1189, 0.025, 0.2406], ["Br", "4e", 0.2303, 0.7023, 0.0547], ["Br", "4e", 0.3586, 0.1865, 0.057]], "relaxed_in": "r²SCAN+rVV10", "starting_structure": "a calculated one from the Alexandria database"}, "values": {"electron_mass_mₑ": 3.8, "electron_masses_by_direction_mₑ": {"along b": 2.1, "along a": 3.2, "normal to the ab plane": "over 50"}, "electron_density_of_states_mass_mₑ": 4.6, "effective_density_of_conduction_states_at_300_K_per_cm3": 2.5e+20, "conduction_bottom_at": "zone-boundary point k = (0, 0, 0.5)", "distance_to_the_next_conduction_band_of_its_spin_eV": 0.05, "hole_mass_mₑ": 4.4, "hole_masses_by_direction_mₑ": {"along c": 3.4, "along b": 4.0, "normal to the bc plane": 6.8}, "hole_density_of_states_mass_mₑ": 6.4, "effective_density_of_valence_states_at_300_K_per_cm3": 4e+20, "valence_top_at": "zone-boundary point k = (0.5, 0, −0.5)", "distance_to_the_next_valence_band_of_its_spin_eV": 0.0}, "ground_state": {"method": "r²SCAN+rVV10", "program": "dft", "energy_above_hull_meV_per_atom": 0, "magnetic_order": "antiferromagnetic"}, "notes_on_the_results": {"notes": ["Electrons, whose edge lies at the zone-boundary point k = (0, 0, 0.5): 2.13 mₑ along b, 3.19 along a and 71 normal to the ab plane, with a harmonic mean of 3.77. Their density-of-states mass, with all bands and valleys, is 4.62 mₑ. At the edge's own wavevector, the next band of its spin lies 0.19 eV higher. Among the states within 0.1 eV of the edge, that vertical distance falls to about 0.05 eV.", "HSE06 puts the valence top at zone-boundary point k = (0, 0.5, 0), so the holes' masses may differ from these."], "on_the_method": {"known_error": "We have no test on magnets or on bands as narrow as its electrons' and holes', whose masses depend strongly on the functional, and whose real carriers often hop as small polarons."}}, "run_times": {"this_property": ["r²SCAN+rVV10 single point with band energies, 5 runs (18 atoms, 90 k-points, spin-polarised): from 27 s (bands at 61 k-points) to 66 s (bands at 320 k-points) on 16 vCPUs, summing to 4.3 min.", "BoltzTraP2, band interpolation and Boltzmann transport (18 atoms, 22 bands, 583 irreducible k-points): 10 s on 4 vCPUs (AMD EPYC).", "Together these used 69 vCPU-minutes."]}}